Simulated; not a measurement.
{"fragment": "CHNH", "formula": "CH2N", "face": "Mo₅Si₃(110)", "about": "Part of a network of reactions for the thermal atomic layer deposition of Mo5Si3 on itself. The slab was cut from the crystal at rev-vdW-DF2's lattice (a = 9.661, c = 4.905 Å), and is 6.8 Å thick, with its lowest 39% of atoms held and Si outermost. In rev-vdW-DF2 it had the lowest surface energy of 18 endings of 3 low-index faces that aren't polar, each in its smallest cell, at chemical potentials midway between those of the film's equilibria with its two neighbouring solids. In rev-vdW-DF2's tests of this slab with Cl, CO and an adatom, a finer k-mesh than the energies' moved an energy of adsorption by up to 0.01 eV (0.7%), a wider cell (where the site was the same) by 0.010 eV (0.5%), and more held layers by 0.11 eV (5.8%), where the percentages are of those energies' mean size.", "method": "Plane-wave PAW DFT. rev-vdW-DF2 made the structures and vibrations, from starts that learned potentials proposed, and r²SCAN+rVV10, optB88-vdW and RPBE are single points on those structures. optB88-vdW is close kin to rev-vdW-DF2, so their agreement shows little, and RPBE has no dispersion, so it binds large fragments too weakly. A star marks what is adsorbed. Each fragment is alone in its cell on a clean face, where a film that grows is crowded and rough. Energies are electronic, with no zero-point energy unless they say so. The slab is Mo30Si24, with its lowest 21 atoms held, in a cell of 1.01 nm² by 22.5 Å, with a dipole correction. Its k-mesh is 2×2 shifted for structures and 3×3 for energies, which are extrapolated from a Gaussian smearing of 0.2 eV. Each energy had a search for lower electronic states. rev-vdW-DF2's also tested for a magnet, and the other methods have spin only where it found one. Free molecules and solids were relaxed in rev-vdW-DF2 too, in cells and meshes of their own, and each method has one cutoff for them and the slab. Atoms count as bonded within 1.22 times the sum of their covalent radii plus 0.1 Å, and hollows of different stacking aren't told apart. Wavenumbers are with the slab held still, so by the reduced mass the stretch of a bond to one of its atoms is too low, by up to about half where that atom is much the lighter.", "search": "The learned potential PET-MAD relaxed 40 starts, which were made by docking it at random sites. It then tried 16 changes to the lowest. Another learned potential relaxed 96 more starts. DFT relaxed 4 of the proposed structures.", "known_errors": ["Against 9 binding energies of H, O and small molecules on Ru, Rh and Ir, derived from measurements, the mean absolute error was 0.33 eV (29% of the mean size) in rev-vdW-DF2, 0.49 (43%) in r²SCAN+rVV10, 0.33 (29%) in optB88-vdW and 0.29 (25%) in RPBE. In rev-vdW-DF2, all of them were too strong. RPBE's error is mostly that of NH₃ and two alkanes, which it binds too weakly or not at all. In rev-vdW-DF2, 7 differences between them of over 0.2 eV (0.61 on average) were 25% off, and 100% had the right sign. So rev-vdW-DF2 missed our pass mark (0.2 eV and 25%, with differences under 50% off and 85% right in sign). Trends between faces are barely tested. No measured case had a halogen, a precursor or a large ligand, or was on Mo or a compound.", "A random 75 early fragments were searched again, about three times as hard and from another seed. In rev-vdW-DF2 that found a state over 0.1 eV lower (3% of a mean formation energy) in 6 of them, by at most 0.8 eV. The larger ones among them had had about 50 to 65 starts on PET-MAD, where later ones have 112."], "formation_energy_eV": {"reaction": "CH4(g) + NH3(g) → CHNH* + 2.5 H2(g)", "rev-vdW-DF2": 0.86, "r²SCAN+rVV10": 1.06, "optB88-vdW": 0.86, "RPBE": 1.72, "range": "0.86 eV, 76% of their mean size (0.20 eV without RPBE)", "signs": "agree"}, "in_rev-vdW-DF2": {"bonded": "C to 1 Mo and 1 Si; N to 2 Mo", "bonds_to_the_slab_Å": {"C1–Si(s)": [1.9], "C1–Mo(s)": [2.29], "N3–Mo(s)": [2.1, 2.21]}, "own_bonds_Å": {"C1–H2": 1.1, "C1–N3": 1.37, "N3–H4": 1.03}, "bader_charge_e": -1.08, "bader_charges_e": {"C1": -0.35, "H2": 0.05, "N3": -1.18, "H4": 0.39}, "work_function_eV": {"clean": 4.92, "with_it": 4.42}, "d_band_centre_of_the_bonded_atoms_when_clean_eV": -0.32, "largest_move_of_a_slab_atom_Å": 0.2, "wavenumbers_cm-1": "286 299 407 470 569 728 814 1080 1214 1280 2986 3357", "poses_and_their_eV_above_it_on_the_structures_mesh": [["C to 1 Mo and 1 Si; N to 2 Mo", 0.0], ["C to 2 Mo; N to 1 Mo and 1 Si", 0.16], ["C to 1 Mo and 1 Si; N to 1 Mo and 1 Si", 0.25], ["C to 1 Mo; N to 1 Mo", 0.5]], "structure_Å": "C1 0.00 0.00 0.64; H2 0.65 0.19 1.50; N3 -1.33 0.34 0.72; H4 -1.66 0.76 1.59; Si(s) 0.51 -1.11 -0.82; Mo(s) -0.52 1.63 -0.88; Mo(s) -2.45 -0.30 -0.94"}, "run_times": ["a search for a fragment's poses with the learned potential PET-MAD (58 atoms): 181 s on 16 vCPUs (AMD EPYC).", "relaxations with a learned potential, and not DFT (58 atoms): 20 s on one shared H100.", "rev-vdW-DF2 relaxation of a slab, 5 runs (54 to 58 atoms): 20 to 82 s each on 16 vCPUs (AMD EPYC, Intel Xeon).", "rev-vdW-DF2 single point on a slab, with a search for lower electronic states, 3 runs (54 to 58 atoms): 14 to 202 s each on 16 vCPUs (AMD EPYC, Intel Xeon).", "r²SCAN+rVV10 single point on a slab, with a search for lower electronic states, 2 runs (54 to 58 atoms): 81 to 105 s each on 16 vCPUs (AMD EPYC, Intel Xeon).", "optB88-vdW single point on a slab, with a search for lower electronic states, 2 runs (54 to 58 atoms): 19 to 26 s each on 16 vCPUs (AMD EPYC).", "RPBE single point on a slab, with a search for lower electronic states, 2 runs (54 to 58 atoms): 16 to 26 s each on 16 vCPUs (AMD EPYC).", "rev-vdW-DF2 force constants of an adsorbate by finite differences in the DFT code (58 atoms): 288 s on 16 vCPUs (Intel Xeon)."]}